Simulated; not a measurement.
{"formula": "EuRhGe3", "space_group": "I4mm", "property": "electric field gradients and quadrupole couplings", "method": {"name": "r²SCAN", "program": "dft", "known_error": "In our tests on 74 crystals, none a known magnet or with a U, 83 quadrupole couplings lay typically 10% from the measured ones, but small ones can be far off, and in four salts with nearly degenerate d orbitals Fe's Mössbauer splittings were mostly 1.6 to 3 times too large."}, "notes": ["The gradients are for atoms at rest. Vzz is the tensor's principal value of largest size. A coupling is the size of eQVzz/h, for the isotope's tabulated quadrupole moment Q (Stone, IAEA, INDC(NDS)-0833, 2021). A site's number counts its element's sites in the structure's order.", "Spin–orbit coupling is left out, which can move the gradients at and beside Eu. In our tests it moved some heavy elements' by next to nothing, and Bi's in Bi₂Se₃ by over half.", "We haven't compared a gradient at Eu with measurement, so the known error doesn't cover it.", "The gradients are those of the magnetic state, whose order, uneven filling of the orbitals or slight distortion can give a site a gradient or an asymmetry that the structure's symmetry forbids. Where it makes a site's atoms differ, the largest is given. An NQR line leaves out the hyperfine field of that order, which would split it.", "The remaining notes are on the crystal's structure and ground state.", "r²SCAN puts Eu's filled 4f levels too high, which narrows the gap of a compound of divalent Eu or closes it, and its volume can be 5% too small.", "r²SCAN can choose the wrong magnetic order in a metal."], "caution": "Some of these results are doubtful; see the notes after them.", "values": {"sites": {"Eu": {"Vzz_1e21_V_per_m2": 2.23, "asymmetry": 0.03, "Vzz_axis": "along c (towards a neighbouring Rh)", "isotope": "151Eu", "quadrupole_coupling_size_MHz": 48.6, "highest_NQR_line_MHz": 14.6}, "Rh": {"Vzz_1e21_V_per_m2": -1.83, "asymmetry": 0.03}, "Ge1": {"Vzz_1e21_V_per_m2": -9.01, "asymmetry": 0.0, "isotope": "73Ge", "quadrupole_coupling_size_MHz": 42.7, "highest_NQR_line_MHz": 7.12}, "Ge2": {"Vzz_1e21_V_per_m2": 15.4, "asymmetry": 0.03, "isotope": "73Ge", "quadrupole_coupling_size_MHz": 72.9, "highest_NQR_line_MHz": 12.2}}}, "structure": {"cell": {"a": 4.408, "c": 10.053}, "sites": [["Eu", "2a", 0, 0, 0], ["Rh", "2a", 0, 0, 0.3462], ["Ge", "2a", 0, 0, 0.5842], ["Ge", "4b", 0, 0.5, 0.2424]], "relaxed_in": "r²SCAN", "starting_structure": "a calculated one from the Materials Project"}, "ground_state": {"method": "r²SCAN", "program": "dft", "energy_above_hull_meV_per_atom": 0, "magnetic_order": "antiferromagnetic"}, "notes_on_the_results": {"notes": ["At Rh, Ge1 and Ge2, a coarser mesh of k-points may change the gradient by up to a quarter, or by 0.04 × 10²¹ V/m² where it is small."]}, "run_times": {"this_property": ["r²SCAN single point with electric field gradients, 2 runs (10 atoms, spin-polarised): 3.7 min (960 k-points) and 8.3 min (2,304 k-points) on 16 vCPUs (AMD EPYC)."]}}